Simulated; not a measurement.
{"formula": "HgNO2", "space_group": "P2_1/c", "property": "phonon spectrum", "method": {"name": "harmonic phonons by finite displacements in r²SCAN+rVV10", "program": "The DFT code for the forces and phonopy 4.13 for the interpolation, with our own scripts for the force constants and sums", "known_error": "In our tests of r²SCAN on insulators without moments, the highest optical frequency at Γ, without any longitudinal shift, was typically 1.3% from the measured one (91 crystals) and the entropy at 298 K 1.2% (62), with nine in ten within about 6 and 4%, but one soft polar mode was 30% too low."}, "notes": ["The force constants are from frozen waves at 8 distinct wavevectors, on a superlattice that is at least 8 Å across.", "The LO–TO splitting is from Born charges and ε∞ found by perturbation theory with r²SCAN.", "The optical frequencies at Γ are without the shift of the longitudinal modes.", "The sums over the modes are given whether or not the crystal survives to each temperature, and leave out anharmonicity and thermal expansion.", "The low modes, which move whole molecules or free atoms against one another, weren't tested against measurement.", "An instability between the calculated wavevectors could be missed, as could a weak one to a uniform strain.", "The Debye temperature is that of a Debye spectrum with the same mean frequency, and can lie far from the usual one, which rests on the sound waves.", "The dispersion's lines are in the reciprocal axes of the conventional cell, and run from Γ up to the wave that doubles the primitive cell. A point with * is interpolated, which is least sure for the lowest branches, and can make a real mode imaginary. At ζ = 0 the longitudinal modes have their shift for that direction. On a superlattice under 10 Å across, a low mode with * can be off by half or more, as one was in our test of HfVGe. Here the interpolation may well make the lowest modes too soft.", "Wavevectors q are in the reciprocal axes of the conventional cell.", "The values leave out spin–orbit coupling.", "The remaining notes are on the crystal's structure and ground state.", "In a crystal of molecules, the gap in r²SCAN+rVV10 was typically 35 to 45% narrower than by G₀W₀ in our tests."], "caution": "Some of these results are doubtful; see the notes after them.", "structure": {"cell": {"a": 4.144, "b": 10.736, "c": 6.094, "beta": 108.64}, "sites": [["Hg", "4e", 0.1505, 0.0844, 0.1447], ["N", "4e", 0.3143, 0.711, -0.0022], ["O", "4e", 0.2302, 0.6064, 0.0411], ["O", "4e", 0.3845, 0.2434, 0.3884]], "relaxed_in": "r²SCAN+rVV10", "starting_structure": "a calculated one from the Materials Project"}, "values": {"has_imaginary_modes": false, "highest_frequency_cm-1": 1425, "optical_frequencies_at_gamma_cm-1": [29, 34, 41, 43, 44, 50, 53, 68, 77, 84, 98, 104, 114, 115, 116, 123, 130, 134, 136, 137, 140, 157, 161, 163, 179, 257, 272, 282, 303, 350, 354, 360, 374, 871, 872, 874, 874, 1186, 1197, 1198, 1213, 1389, 1391, 1402, 1409], "highest_longitudinal_frequency_at_gamma_cm-1": 1416, "frequencies_at_zone_boundary_cm-1": {"q = (0, 1/2, 0)": [18, 18, 26, 26, 37, 37, 41, 41, 53, 53, 72, 72, 90, 90, 114, 114, 120, 120, 127, 127, 135, 135, 139, 139, 159, 159, 172, 172, 264, 264, 300, 300, 353, 353, 369, 369, 872, 872, 875, 875, 1198, 1198, 1212, 1212, 1392, 1392, 1407, 1407], "q = (0, 1/2, 1/2)": [26, 26, 30, 30, 37, 37, 43, 43, 55, 55, 90, 90, 102, 102, 107, 107, 116, 116, 131, 131, 136, 136, 144, 144, 150, 150, 166, 166, 271, 271, 294, 294, 356, 356, 361, 361, 871, 871, 875, 875, 1191, 1191, 1196, 1196, 1396, 1396, 1402, 1402], "q = (1/2, 0, 0)": [26, 27, 34, 35, 39, 40, 42, 46, 52, 52, 72, 82, 82, 100, 105, 106, 109, 113, 115, 127, 130, 133, 134, 138, 154, 162, 168, 180, 270, 272, 289, 299, 361, 361, 362, 365, 872, 873, 874, 874, 1192, 1196, 1219, 1224, 1402, 1406, 1416, 1425], "q = (1/2, 1/2, 1/2)": [27, 27, 35, 35, 44, 44, 46, 46, 49, 49, 89, 89, 102, 102, 111, 111, 114, 114, 127, 127, 131, 131, 143, 143, 150, 150, 166, 166, 270, 270, 290, 290, 357, 357, 367, 367, 872, 872, 875, 875, 1208, 1208, 1208, 1208, 1407, 1407, 1408, 1408], "q = (0, 0, 1/2)": [29, 29, 33, 33, 37, 37, 43, 43, 51, 51, 91, 91, 100, 100, 106, 106, 116, 116, 131, 131, 135, 135, 145, 145, 150, 150, 166, 166, 271, 271, 294, 294, 355, 355, 363, 363, 871, 871, 875, 875, 1189, 1189, 1198, 1198, 1394, 1394, 1402, 1402], "q = (1/2, 0, 1/2)": [30, 30, 36, 36, 41, 41, 44, 44, 50, 50, 88, 88, 102, 102, 112, 112, 115, 115, 127, 127, 131, 131, 140, 140, 155, 155, 164, 164, 271, 271, 290, 290, 359, 359, 365, 365, 872, 872, 875, 875, 1206, 1206, 1210, 1210, 1407, 1407, 1408, 1408], "q = (1/2, 1/2, 0)": [31, 31, 36, 36, 38, 38, 42, 42, 52, 52, 76, 76, 90, 90, 103, 103, 113, 113, 124, 124, 131, 131, 136, 136, 156, 156, 176, 176, 271, 271, 294, 294, 360, 360, 365, 365, 872, 872, 874, 874, 1194, 1194, 1222, 1222, 1403, 1403, 1421, 1421]}, "dispersion_cm-1": {"(ζ, 0, 0)": {"ζ = 0": [0, 0, 0, 29, 34, 41, 43, 44, 51, 53, 71, 77, 93, 98, 104, 114, 115, 121, 123, 130, 134, 136, 140, 146, 157, 161, 163, 179, 269, 272, 282, 303, 350, 354, 360, 374, 871, 872, 874, 875, 1186, 1198, 1213, 1218, 1391, 1402, 1409, 1416], "ζ = 1/4*": [19, 27, 32, 33, 35, 37, 41, 45, 53, 54, 76, 78, 97, 98, 101, 107, 113, 113, 114, 125, 129, 133, 140, 143, 155, 162, 170, 179, 269, 280, 282, 297, 356, 357, 361, 369, 872, 873, 874, 874, 1189, 1202, 1210, 1221, 1396, 1404, 1413, 1421], "ζ = 1/2": [26, 27, 34, 35, 39, 40, 42, 46, 52, 52, 72, 82, 82, 100, 105, 106, 109, 113, 115, 127, 130, 133, 134, 138, 154, 162, 168, 180, 270, 272, 289, 299, 361, 361, 362, 365, 872, 873, 874, 874, 1192, 1196, 1219, 1224, 1402, 1406, 1416, 1425]}, "(0, ζ, 0)": {"ζ = 0": [0, 0, 0, 29, 34, 41, 44, 47, 50, 53, 68, 77, 84, 104, 113, 115, 116, 118, 123, 130, 134, 137, 138, 140, 157, 162, 163, 179, 257, 272, 297, 303, 350, 359, 360, 374, 871, 872, 875, 875, 1197, 1198, 1211, 1213, 1389, 1397, 1402, 1409], "ζ = 1/4*": [10, 14, 19, 25, 36, 38, 43, 47, 50, 54, 69, 76, 85, 98, 114, 115, 117, 122, 123, 131, 133, 137, 138, 140, 158, 160, 167, 177, 259, 269, 298, 302, 351, 356, 364, 373, 871, 872, 875, 875, 1197, 1198, 1211, 1213, 1390, 1395, 1404, 1409], "ζ = 1/2": [18, 18, 26, 26, 37, 37, 41, 41, 53, 53, 72, 72, 90, 90, 114, 114, 120, 120, 127, 127, 135, 135, 139, 139, 159, 159, 172, 172, 264, 264, 300, 300, 353, 353, 369, 369, 872, 872, 875, 875, 1198, 1198, 1212, 1212, 1392, 1392, 1407, 1407]}, "(0, 0, ζ)": {"ζ = 0": [0, 0, 0, 29, 34, 41, 43, 44, 53, 57, 70, 77, 87, 98, 104, 114, 115, 122, 123, 130, 134, 136, 139, 140, 157, 161, 163, 179, 272, 281, 282, 303, 354, 354, 360, 374, 871, 872, 874, 875, 1186, 1198, 1198, 1213, 1391, 1396, 1402, 1409], "ζ = 1/4*": [19, 20, 28, 33, 35, 39, 40, 43, 56, 57, 78, 86, 91, 96, 107, 108, 118, 120, 121, 127, 131, 136, 143, 146, 153, 161, 164, 174, 269, 279, 287, 299, 355, 356, 359, 370, 871, 873, 873, 875, 1186, 1195, 1197, 1207, 1390, 1394, 1403, 1409], "ζ = 1/2": [29, 29, 33, 33, 37, 37, 43, 43, 51, 51, 91, 91, 100, 100, 106, 106, 116, 116, 131, 131, 135, 135, 145, 145, 150, 150, 166, 166, 271, 271, 294, 294, 355, 355, 363, 363, 871, 871, 875, 875, 1189, 1189, 1198, 1198, 1394, 1394, 1402, 1402]}}, "density_of_states": {"bin_width_cm-1": 100, "percent_of_modes": [28, 30, 8, 9, 0, 0, 0, 0, 8, 0, 0, 4, 5, 2, 6]}, "mean_frequency_cm-1": 399, "mean_frequency_by_element_cm-1": {"Hg": 72, "N": 666, "O": 428}, "debye_temperature_of_the_mean_frequency_K": 764, "widest_gap_cm-1": 495, "branch_groups": [{"branches": 10, "range_cm-1": [0, 58], "kinetic_energy_percent": {"Hg": 91}}, {"branches": 18, "range_cm-1": [68, 180], "kinetic_energy_percent": {"O": 68, "N": 20, "Hg": 12}}, {"branches": 4, "range_cm-1": [257, 303], "kinetic_energy_percent": {"O": 66, "N": 18, "Hg": 16}}, {"branches": 4, "range_cm-1": [350, 374], "kinetic_energy_percent": {"N": 52, "O": 47}}, {"branches": 4, "range_cm-1": [869, 876], "kinetic_energy_percent": {"O": 79, "N": 21}}, {"branches": 4, "range_cm-1": [1185, 1224], "kinetic_energy_percent": {"N": 58, "O": 42}}, {"branches": 4, "range_cm-1": [1389, 1425], "kinetic_energy_percent": {"N": 55, "O": 45}}], "zero_point_energy_meV_per_atom": 74.1, "vibrational_free_energy_meV_per_atom": {"50 K": 73, "100 K": 67, "200 K": 47, "298 K": 18, "600 K": -105, "1000 K": -321}, "vibrational_entropy_J_per_K_mol_atoms": {"50 K": 6.7, "100 K": 14.2, "200 K": 24.7, "298 K": 31.7, "600 K": 45.8, "1000 K": 57.5}, "isochoric_heat_capacity_J_per_K_mol_atoms": {"50 K": 8.4, "100 K": 13.1, "200 K": 16.8, "298 K": 18.5, "600 K": 21.8, "1000 K": 23.6}, "isochoric_specific_heat_at_298_K_J_per_g_K": 0.301, "mean_on_site_force_constant_N_per_m": {"Hg": 119, "N": 599, "O": 355}, "rms_displacement_along_one_axis_at_298_K_Å": null, "rms_displacement_along_one_axis_at_0_K_Å": null, "rms_displacement_by_axis_at_298_K_Å": null}, "ground_state": {"method": "r²SCAN+rVV10", "program": "dft", "energy_above_hull_meV_per_atom": 147, "magnetic_order": "none"}, "notes_on_the_results": {"notes": ["No mode is imaginary at the wavevectors that were calculated. Between them the interpolation dips to 11i cm⁻¹ in a few modes, which is probably its own error. Calculated directly at q = (1/6, 0, −1/6), where it gave 10i, the lowest mode is 15 cm⁻¹.", "The zone's boundary is listed only where a wave doubles the cell. The softest mode there has 83% of its kinetic energy on Hg and 12% on O.", "The displacements are unsettled and may be far off, and the sums at 50 to 200 K are less sure than the rest, since they rest on the longest waves, which the interpolation makes too soft."]}, "run_times": {"this_property": ["r²SCAN+rVV10 single point, 122 runs: from 7 s (16 atoms, 96 k-points) to 2.8 min (96 atoms, 16 k-points) on 16 vCPUs, summing to 68 min.", "r²SCAN DFPT permittivity and Born charges with their ground state (16 atoms, 72 k-points, further k-points of its own for the field's response): 37 s on 16 vCPUs (Intel Xeon).", "phonopy, phonon spectrum and thermal properties from given force constants (16 atoms): 5 s on 4 vCPUs (AMD EPYC).", "phonopy, phonon density of states from given force constants (16 atoms): 3 s on 4 vCPUs (AMD EPYC).", "phonopy, phonon dispersion from given force constants (16 atoms): 1 s on 4 vCPUs (AMD EPYC).", "Together these used 18 vCPU-hours."]}}